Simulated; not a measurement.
{"formula": "MnB", "space_group": "Pnma", "property": "relaxed structure and ground state", "method": {"name": "r²SCAN+rVV10", "program": "dft", "in_general": "The crystal is relaxed with density functional theory in a plane-wave PAW code, using r²SCAN+rVV10, with spin. That is r²SCAN, a meta-GGA functional, with the nonlocal rVV10 term for dispersion forces. DFT starts from a learned potential's guess (PET-MAD or PET-OMat) where that lies near the starting structure, and from the starting structure too where the guess goes far. A few collinear magnetic orders are tried wherever a moment survives, and the relaxation keeps the starting symmetry unless such an order lowers it. All this is at 0 K, for perfectly ordered crystals, without zero-point energy, spin–orbit coupling or a Hubbard U.", "caveats": ["In our tests, without rVV10, r²SCAN made most magnetic metals' net moments too large, a few by over half. A weak moment can be several times too large, and even a large one may not be real."]}, "notes": ["In our tests, without rVV10, r²SCAN made most magnetic metals' net moments too large, a few by over half. A weak moment can be several times too large, and even a large one may not be real."], "values": {"volume_Å3_per_atom": 8.28, "density_g_per_cm3": 6.6, "formation_energy_eV_per_atom": -0.497, "cohesive_energy_eV_per_atom": 5.38, "band_gap_eV": 0.0, "magnetic_order": "ferromagnetic", "net_spin_moment_μB_per_formula_unit": 2.08, "largest_atomic_spin_moment_μB": 2.14}, "structure": {"cell": {"a": 5.47, "b": 2.953, "c": 4.099}, "sites": [["Mn", "4c", 0.1748, 0.25, 0.1223], ["B", "4c", 0.0341, 0.25, 0.6165]], "relaxed_in": "r²SCAN+rVV10", "starting_structure": "a measured one from the Crystallography Open Database", "before_relaxation": {"space_group": "Pnma", "cell": {"a": 5.563, "b": 2.977, "c": 4.147}, "sites": [["Mn", "4c", 0.1759, 0.25, 0.1208], ["B", "4c", 0.0341, 0.25, 0.6128]]}}, "measured": ["Measured at 300 K: a = 5.563 Å, b = 2.977 Å and c = 4.147 Å (Bocarsly et al., Chemistry of Materials, 2019; COD 4003013). The relaxed volume is 3.6% smaller. In the measured cell, the relaxed fractional coordinates put every atom within 0.02 Å of its measured place."], "notes_on_the_results": {"notes": ["Relaxed MnB: space group Pnma, 8 atoms in the primitive cell, 8.28 Å³ per atom, 6.60 g/cm³", "Neighbours: Mn has 7 B at 2.15 to 2.21 Å and 10 Mn at 2.62 to 2.95 Å. B has 2 B at 1.80 Å (110° apart) and 7 Mn at 2.15 to 2.21 Å.", "Formation energy: −0.497 eV per atom, from antiferromagnetic δ-Mn (space group Im-3m, lower in r²SCAN+rVV10 than its usual form) and α-rhombohedral B (space group R-3m).", "Cohesive energy: 5.38 eV per atom, from free atoms. The elements' own are Mn 3.46, B 6.30.", "Magnetism: ferromagnetic, with a net moment of 2.08 μB per formula unit (μ₀M = 1.462 T). The moments within atomic spheres, whose radii are about 0.4 of each atom's shortest bond and so grow with it, are Mn 2.14, B −0.11 μB.", "This is the lowest state found from 18 collinear starts. On the structure relaxed from parallel spins, rougher runs with fewer k-points give the states these energies in meV per Mn, by the share of Mn–Mn pairs that are opposed: parallel, 0; none at 2.62 Å, half at 2.66 Å and half at 2.93 Å, +132; half at 2.62 Å, half at 2.66 Å and none at 2.93 Å, +149; half at 2.62 Å, half at 2.66 Å and half at 2.93 Å, +214; all at 2.62 Å, none at 2.66 Å and all at 2.93 Å, +218. With each relaxed and with the full k-points, the best other state lies 116 meV per Mn higher. The list leaves out further states, from +246 up.", "Band gap (r²SCAN+rVV10): none, so it is a metal. Its electrons could fill whole bands, but these overlap the next by at least 0.87 eV. The density of states at the Fermi level, averaged over about 0.1 eV, is 0.19 per eV per atom. Its spin polarisation is 26%, in favour of the minority spin."]}, "run_times": {"this_calculation": ["r²SCAN+rVV10 single point, 12 runs (8 atoms): from 6 s (120 k-points, spin-polarised) to 13 s (480 k-points, spin-polarised, light settings) on 4 vCPUs (AMD EPYC), summing to 1.9 min.", "r²SCAN+rVV10 single point, 14 runs (spin-polarised): from 4 s (8 atoms, 480 k-points, light settings) to 15 s (16 atoms, 245 k-points, light settings) on 16 vCPUs, summing to 2.0 min.", "r²SCAN+rVV10 relaxation, 3 runs (spin-polarised): from 11 s (16 atoms, 280 k-points, 7 steps) to 13 s (8 atoms, 540 k-points, 6 steps) on 16 vCPUs, summing to 36 s.", "r²SCAN+rVV10 single point with band energies (8 atoms, 1,296 k-points, bands at 510 k-points, spin-polarised): 10 s on 16 vCPUs (AMD EPYC).", "Together these used 52 vCPU-minutes."]}}